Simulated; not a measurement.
{"formula": "KSnF5", "space_group": "C2/c", "property": "Bader charges", "method": {"name": "r²SCAN, with Bader's analysis of the density", "program": "our DFT code", "known_error": "In our tests on over 100 crystals, our DFT code's and VASP's mean charges of an element differed by 0.01 e in the median, and by about 0.3 e at most, in perchlorates, where our DFT code's match a calculation with all the electrons."}, "notes": ["A Bader charge is not an oxidation state: in a salt it's usually smaller, and in an alloy it also counts how the atoms share the space.", "Our own script averages the atoms' charges, and gives any maximum of the density on a bond between two like atoms of a non-metal or metalloid to those atoms.", "The values leave out spin–orbit coupling.", "The remaining notes are on the crystal's structure and ground state.", "The gap of a halide in r²SCAN is typically 25 to 35% too narrow, by our tests."], "caution": "The crystal's structure or ground state is in some doubt; see the notes after the results.", "structure": {"cell": {"a": 9.901, "b": 7.305, "c": 8.177, "beta": 114.51}, "sites": [["K", "4e", 0, 0.4751, 0.25], ["Sn", "4a", 0, 0, 0], ["F", "4e", 0, 0.0409, 0.25], ["F", "8f", 0.0086, 0.2654, 0.9799], ["F", "8f", 0.2137, 0.012, 0.6085]], "relaxed_in": "r²SCAN", "starting_structure": "a calculated one from the Alexandria database"}, "values": {"mean_charges_e": {"K": 0.92, "Sn": 2.85, "F": -0.75}, "mean_basin_volumes_Å3": {"K": 20.1, "Sn": 9.4, "F": 17.5}}, "ground_state": {"method": "r²SCAN", "program": "our DFT code", "energy_above_hull_meV_per_atom": 10, "magnetic_order": "none"}, "notes_on_the_results": {"notes": ["The basins leave out 13% of the cell, where the density is under 0.001 electrons per bohr³.", "The remaining notes are on the crystal's structure and ground state.", "The crystal lies 10 meV per atom above another structure of this formula, one from our own calculations in space group P-1."]}, "run_times": {"this_property": ["Our DFT code, r²SCAN single point with Bader charges (14 atoms, 144 k-points): 41 s on 4 vCPUs (Intel Xeon)."]}}